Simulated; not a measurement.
{"material": "amorphous SiO₂/largely crystalline HfO₂ with an oxide layer of 75% Ba and 25% B", "family": "dipole layers between amorphous silica and largely crystalline hafnia", "design": {"dopant": "B", "codopant": "Ba", "share": 75}, "added_cations_1e14_per_cm2": {"B": 1.81, "Ba": 5.44}, "method": "Learned potentials made this structure. NEP89 quenched the two films, and PET-MAD relaxed them, and then, with every mass set to 25 u, melted the middle of the stack at 5000 K, held it at 3200 K for 4.5 ps, cooled it to 1400 K in 9 ps and then to 100 K, and relaxed it. r²SCAN at 500 eV (PAW, Γ point, dipole correction) then relaxed it for up to 12 steps, towards 0.12 eV/Å. Atoms tagged 0 stayed where the potentials put them, and those tagged 2 moved as one body. The undoped stacks' and crystalline oxides' values were calculated beforehand in the DFT code, with the same PAW files. A threshold shift is the vacuum step of a blank, which is the same stack with a layer of HfO₂, less this stack's.", "check_against_measurements": "This method missed its check: for six elements, differences between mean shifts were 0.32 V off, where 0.25 was allowed and predicting no change gives 0.44. That supports a large change's direction, and not its size. The other quantities are unchecked. No measured shift was compared for B. No measured shift was compared for Ba.", "limits": "There is no silicon channel, gate metal or fixed charge, and the layer was put at the interface by hand. The potentials have no explicit long-range electrostatics. PET-MAD's energies favour large dipoles more than r²SCAN's do, so it probably exaggerates differences between layers. The slab's free faces can set its gap. The melt's height is fixed by an assumed volume for each oxide, which the added thickness mostly repeats.", "note": "This is one small glass. Its step scatters from glass to glass by 0.6 to 1.2 V, depending on the layer, so only the mean of many is a prediction. A state's shares are as the DFT code divides it among the atoms, and another division would give other shares.", "zero_of_the_shifts": "The blank only adds HfO₂ to HfO₂, which should shift nothing, yet its vacuum step lies 0.26 ± 0.05 V from that of the stack with no layer, for an unknown cause. So the zero of these shifts is unsure by about that much, and those from the blank were mostly more negative than the measured ones.", "threshold_shift_of_all_cells_V": {"mean": -1.201, "standard_error": 0.093, "cells": 127, "mean_from_the_stack_with_no_layer": -0.94}, "r2SCAN": {"vacuum_step_hafnia_less_silica_eV": -1.321, "slab_gap_eV": 4.313, "highest_filled_state_shares": {"Si": 0.0, "O": 0.94, "Hf": 0.02, "B": 0.01, "Ba": 0.02}, "lowest_empty_state_shares": {"Si": 0.0, "O": 0.42, "Hf": 0.56, "B": 0.0, "Ba": 0.02}, "threshold_shift_V": 0.469, "largest_force_left_eV_per_angstrom": 0.087, "dopants": {"B": {"effective_coordination_number": 2.97, "oxygen_bond_angstrom": 1.378, "share_of_its_oxygens_on_Si": 0.17, "share_of_its_oxygens_on_Hf": 0.67}, "Ba": {"effective_coordination_number": 4.92, "oxygen_bond_angstrom": 2.668, "share_of_its_oxygens_on_Si": 0.45, "share_of_its_oxygens_on_Hf": 0.55}}, "Si_O_Si_bridges": 43, "oxygens_on_one_Si": 10, "O_O_bonds": 0}, "structure_from_the_learned_potentials": {"cell_angstrom": [10.5, 10.5, 30.0], "elements": "Si O Si O O O O O O Si O O O O Si Si O Si O Si O O O O Si O Si Si O O Si O O Si Si Si O O O Si O Si O O O Si Si Si Si O O O O O O O O O O O Si Si O O Si O O Si O O O O O O O Hf Hf O O Hf O O O Hf O O Hf O Hf O O Hf O Hf O O Hf Hf O O Hf O O Hf O O O O Hf Hf Hf O O O O O Hf O Hf O O O O O O O O Hf Hf O O O Hf Hf Hf O O O O O O Hf Hf O O O B O Ba O Ba O O B Ba O Ba Ba O O Ba", "tags": "00010100001101010001111001111001111101100101001000011001000111011110001111212111112121212121211111221211212122221112212222211211122122121222122211111111111111111", "positions_angstrom": [[9.522, 5.212, 6.641], [1.116, 10.161, 7.851], [8.882, 2.516, 6.634], [4.133, 9.871, 16.914], [2.77, 6.05, 5.808], [8.398, 2.951, 12.51], [8.828, 3.955, 5.857], [6.67, 3.954, 9.207], [2.35, 8.626, 5.926], [1.227, 9.735, 6.262], [2.716, 1.574, 16.166], [9.554, 5.31, 12.655], [7.623, 1.512, 6.367], [4.551, 8.232, 10.365], [9.323, 7.994, 6.58], [3.399, 4.437, 9.366], [2.025, 3.406, 5.546], [4.542, 7.228, 9.091], [2.175, 1.933, 7.596], [3.066, 0.328, 11.306], [8.46, 0.986, 10.866], [0.845, 1.864, 9.796], [2.712, 1.906, 11.694], [5.944, 7.46, 8.273], [6.15, 8.318, 6.893], [4.707, 0.145, 11.383], [8.922, 6.796, 12.166], [10.134, 7.829, 9.707], [2.756, 0.196, 9.712], [8.635, 5.38, 8.008], [1.447, 2.0, 6.139], [6.944, 9.412, 10.502], [6.228, 2.329, 11.145], [6.196, 7.3, 13.466], [9.515, 3.921, 11.84], [1.557, 2.778, 10.951], [1.71, 0.561, 5.418], [4.266, 3.108, 9.625], [5.649, 8.645, 12.702], [3.375, 7.465, 6.377], [9.518, 6.581, 5.798], [7.48, 1.689, 11.955], [7.717, 8.217, 6.473], [4.24, 5.771, 9.764], [3.365, 7.484, 8.002], [2.111, 4.739, 6.522], [2.914, 0.433, 17.255], [8.258, 4.146, 8.984], [6.875, 0.624, 7.533], [3.033, 4.495, 7.818], [9.944, 7.774, 8.086], [7.046, 0.819, 13.189], [0.432, 3.183, 12.03], [5.924, 9.937, 6.985], [8.842, 2.826, 8.232], [9.661, 9.354, 10.135], [4.935, 7.755, 5.921], [0.576, 4.932, 7.02], [10.242, 9.147, 5.892], [1.094, 7.476, 10.171], [8.298, 10.153, 9.959], [5.797, 2.674, 9.632], [5.98, 1.523, 8.525], [9.018, 6.918, 10.542], [5.512, 9.247, 11.211], [9.099, 4.195, 10.337], [7.319, 6.562, 12.536], [1.67, 0.915, 8.749], [10.326, 1.927, 6.262], [8.086, 10.448, 8.378], [2.13, 4.195, 10.363], [7.079, 7.932, 14.719], [5.313, 3.066, 15.468], [6.682, 1.146, 18.622], [1.347, 4.671, 24.577], [0.54, 10.401, 19.288], [8.352, 6.116, 23.047], [1.506, 10.213, 17.592], [9.262, 3.842, 17.078], [8.46, 8.729, 18.096], [10.351, 1.996, 18.771], [10.126, 4.735, 19.757], [6.595, 2.28, 22.571], [9.88, 2.872, 20.462], [1.341, 2.228, 24.514], [6.55, 8.993, 17.334], [3.096, 3.523, 24.153], [1.407, 6.43, 20.954], [6.597, 3.53, 24.157], [3.564, 0.993, 18.693], [4.85, 9.922, 24.574], [3.275, 2.076, 20.4], [10.094, 7.523, 22.556], [2.986, 7.668, 20.396], [9.99, 8.714, 19.648], [7.517, 6.161, 16.293], [8.437, 1.911, 17.599], [5.462, 10.012, 18.623], [6.6, 10.25, 22.76], [8.353, 9.928, 24.571], [6.622, 2.087, 20.441], [3.1, 4.994, 22.762], [6.264, 5.964, 18.902], [6.426, 7.333, 20.435], [10.097, 10.249, 22.75], [2.676, 3.72, 19.504], [3.095, 2.273, 22.566], [7.999, 3.386, 19.58], [4.85, 0.865, 23.051], [10.1, 8.777, 24.14], [1.348, 0.862, 23.039], [10.089, 2.277, 22.56], [1.99, 9.288, 20.134], [4.762, 8.564, 19.823], [7.221, 8.997, 19.74], [8.348, 2.235, 24.523], [4.85, 6.113, 23.05], [9.06, 6.757, 18.468], [3.102, 8.776, 24.144], [6.61, 7.528, 22.565], [3.104, 7.522, 22.561], [3.102, 10.246, 22.753], [4.844, 4.674, 24.582], [6.695, 3.606, 17.312], [8.465, 1.317, 20.955], [1.35, 7.48, 24.509], [1.296, 1.356, 20.794], [10.04, 6.76, 20.301], [8.1, 5.011, 18.2], [8.36, 7.484, 24.522], [6.599, 5.001, 22.768], [3.16, 6.514, 18.731], [8.348, 0.869, 23.045], [1.349, 6.108, 23.043], [4.34, 4.958, 19.253], [4.843, 2.231, 24.527], [8.906, 8.145, 16.151], [4.855, 7.481, 24.52], [8.349, 4.678, 24.578], [10.099, 4.995, 22.757], [4.696, 6.24, 20.962], [6.605, 8.778, 24.15], [10.096, 3.524, 24.149], [1.351, 9.922, 24.564], [4.973, 6.468, 14.014], [2.43, 9.873, 12.392], [5.44, 3.626, 16.679], [9.26, 0.002, 17.911], [4.802, 7.128, 16.52], [5.06, 3.374, 20.326], [1.452, 3.658, 17.274], [4.967, 0.877, 20.9], [4.434, 4.388, 17.287], [7.874, 7.359, 15.739], [7.676, 3.937, 14.804], [8.196, 6.343, 20.977], [2.053, 7.412, 12.31], [9.099, 10.031, 14.326], [8.355, 1.576, 15.754], [9.736, 7.901, 12.951], [4.654, 0.886, 14.393]]}, "structure_after_r2SCAN": {"cell_angstrom": [10.5, 10.5, 30.0], "elements": "Si O Si O O O O O O Si O O O O Si Si O Si O Si O O O O Si O Si Si O O Si O O Si Si Si O O O Si O Si O O O Si Si Si Si O O O O O O O O O O O Si Si O O Si O O Si O O O O O O O Hf Hf O O Hf O O O Hf O O Hf O Hf O O Hf O Hf O O Hf Hf O O Hf O O Hf O O O O Hf Hf Hf O O O O O Hf O Hf O O O O O O O O Hf Hf O O O Hf Hf Hf O O O O O O Hf Hf O O O B O Ba O Ba O O B Ba O Ba Ba O O Ba", "tags": "00010100001101010001111001111001111101100101001000011001000111011110001111212111112121212121211111221211212122221112212222211211122122121222122211111111111111111", "positions_angstrom": [[9.522, 5.212, 6.641], [1.116, 10.161, 7.851], [8.882, 2.516, 6.634], [4.077, 9.932, 17.049], [2.77, 6.05, 5.808], [8.366, 2.99, 12.527], [8.828, 3.955, 5.857], [6.67, 3.954, 9.207], [2.35, 8.626, 5.926], [1.227, 9.735, 6.262], [2.676, 1.634, 16.29], [9.553, 5.335, 12.652], [7.623, 1.512, 6.367], [4.553, 8.227, 10.372], [9.323, 7.994, 6.58], [3.392, 4.436, 9.367], [2.025, 3.406, 5.546], [4.542, 7.228, 9.091], [2.175, 1.933, 7.596], [3.069, 0.332, 11.312], [8.41, 0.99, 10.904], [0.833, 1.862, 9.789], [2.68, 1.901, 11.709], [5.944, 7.46, 8.273], [6.15, 8.318, 6.893], [4.706, 0.15, 11.377], [8.888, 6.814, 12.192], [10.099, 7.836, 9.717], [2.756, 0.207, 9.718], [8.635, 5.38, 8.008], [1.447, 2.0, 6.139], [6.933, 9.41, 10.499], [6.201, 2.352, 11.147], [6.174, 7.324, 13.518], [9.495, 3.94, 11.848], [1.537, 2.778, 10.948], [1.71, 0.561, 5.418], [4.257, 3.106, 9.612], [5.69, 8.673, 12.72], [3.375, 7.465, 6.377], [9.518, 6.581, 5.798], [7.438, 1.726, 11.983], [7.717, 8.217, 6.473], [4.241, 5.768, 9.755], [3.365, 7.484, 8.002], [2.111, 4.739, 6.522], [2.87, 0.5, 17.393], [8.258, 4.146, 8.984], [6.875, 0.624, 7.533], [3.033, 4.495, 7.818], [9.944, 7.774, 8.086], [6.975, 0.913, 13.249], [0.416, 3.196, 12.033], [5.924, 9.937, 6.985], [8.842, 2.826, 8.232], [9.65, 9.371, 10.138], [4.935, 7.755, 5.921], [0.576, 4.932, 7.02], [10.242, 9.147, 5.892], [1.051, 7.459, 10.185], [8.282, 10.167, 9.97], [5.788, 2.68, 9.628], [5.98, 1.523, 8.525], [8.966, 6.952, 10.566], [5.506, 9.248, 11.223], [9.098, 4.204, 10.337], [7.299, 6.564, 12.603], [1.67, 0.915, 8.749], [10.326, 1.927, 6.262], [8.086, 10.448, 8.378], [2.122, 4.188, 10.359], [7.057, 7.934, 14.788], [5.259, 3.177, 15.566], [6.614, 1.192, 18.768], [1.276, 4.763, 24.724], [0.465, 10.459, 19.428], [8.281, 6.208, 23.193], [1.447, 10.308, 17.734], [9.188, 3.873, 17.198], [8.406, 8.763, 18.216], [10.273, 2.045, 18.909], [10.036, 4.778, 19.892], [6.524, 2.372, 22.718], [9.808, 2.912, 20.604], [1.27, 2.32, 24.661], [6.494, 9.024, 17.444], [3.025, 3.615, 24.3], [1.34, 6.512, 21.092], [6.526, 3.622, 24.304], [3.514, 1.067, 18.828], [4.779, 10.014, 24.72], [3.214, 2.144, 20.539], [10.023, 7.615, 22.702], [2.921, 7.743, 20.536], [9.92, 8.76, 19.772], [7.451, 6.185, 16.395], [8.356, 1.944, 17.723], [5.409, 10.053, 18.746], [6.529, 10.342, 22.907], [8.282, 10.02, 24.718], [6.547, 2.151, 20.582], [3.029, 5.086, 22.908], [6.213, 6.021, 19.039], [6.357, 7.39, 20.575], [10.026, 10.341, 22.896], [2.616, 3.774, 19.617], [3.024, 2.365, 22.712], [7.925, 3.431, 19.71], [4.779, 0.957, 23.198], [10.029, 8.869, 24.286], [1.277, 0.954, 23.185], [10.018, 2.369, 22.706], [1.928, 9.362, 20.267], [4.702, 8.631, 19.979], [7.154, 9.038, 19.845], [8.277, 2.327, 24.67], [4.779, 6.204, 23.197], [9.021, 6.793, 18.578], [3.03, 8.867, 24.29], [6.539, 7.62, 22.711], [3.033, 7.614, 22.708], [3.031, 10.338, 22.9], [4.773, 4.766, 24.728], [6.636, 3.635, 17.436], [8.392, 1.381, 21.105], [1.279, 7.572, 24.656], [1.216, 1.434, 20.93], [9.972, 6.811, 20.43], [8.042, 5.051, 18.334], [8.289, 7.576, 24.668], [6.528, 5.093, 22.914], [3.11, 6.592, 18.867], [8.277, 0.961, 23.192], [1.278, 6.2, 23.189], [4.272, 5.025, 19.384], [4.772, 2.322, 24.674], [8.841, 8.168, 16.264], [4.784, 7.573, 24.666], [8.278, 4.77, 24.725], [10.028, 5.087, 22.904], [4.628, 6.3, 21.098], [6.534, 8.87, 24.296], [10.024, 3.616, 24.296], [1.28, 10.014, 24.711], [4.927, 6.526, 14.063], [2.453, 9.864, 12.398], [5.39, 3.705, 16.796], [9.189, 0.046, 18.039], [4.777, 7.17, 16.62], [4.987, 3.442, 20.466], [1.362, 3.692, 17.406], [4.898, 0.949, 21.048], [4.396, 4.474, 17.413], [7.824, 7.374, 15.837], [7.639, 3.937, 14.899], [8.132, 6.427, 21.116], [1.951, 7.434, 12.349], [8.939, 10.041, 14.428], [8.269, 1.6, 15.879], [9.694, 7.922, 12.987], [4.535, 1.039, 14.458]]}, "run_times": ["melt and quench of 2 cells with the learned potential PET-MAD, 64 runs (161 atoms): 2,412 to 5,776 s each on 4 vCPUs (AMD EPYC, Intel Xeon).", "r²SCAN relaxation, 127 runs (161 atoms): 145 to 1,361 s each on 16 vCPUs (AMD EPYC, Intel Xeon).", "HSE06 single point, 4 runs (161 atoms): 415 to 1,049 s each on 16 vCPUs (AMD EPYC, Intel Xeon)."]}